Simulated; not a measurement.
{"formula": "In4Sn3O12", "space_group": "P1", "property": "band gap", "method": {"name": "HSE06, without phonons or spin–orbit coupling, but for the values that name the coupling", "program": "dft", "known_error": "In our tests on 31 oxides and halides of Zn, Cd, Ga, In, Ge, Sn or Sb, HSE06's gap was nearly always narrower than the measured one, by 0.55 eV on average."}, "notes": ["The change that spin–orbit coupling makes to the gap is from HSE06 made self-consistent with it.", "Coordinates of k are in the reciprocal axes of the conventional cell."], "structure": {"cell": {"a": 6.214, "b": 6.28, "c": 12.418, "alpha": 99.69, "beta": 99.26, "gamma": 99.4}, "sites": [["In", "1a", 0, 0, 0], ["In", "1a", 0.0014, 0.0001, 0.5053], ["In", "1a", 0.0874, 0.2599, 0.2806], ["In", "1a", 0.2528, 0.5538, 0.0445], ["In", "1a", 0.5366, 0.1795, 0.6495], ["In", "1a", 0.7051, 0.4706, 0.9129], ["In", "1a", 0.7098, 0.4728, 0.4164], ["In", "1a", 0.79, 0.7312, 0.6952], ["Sn", "1a", 0.0821, 0.2639, 0.7804], ["Sn", "1a", 0.2546, 0.5438, 0.5466], ["Sn", "1a", 0.3961, 0.8681, 0.8461], ["Sn", "1a", 0.3989, 0.8659, 0.3477], ["Sn", "1a", 0.5314, 0.1893, 0.147], ["Sn", "1a", 0.7909, 0.7311, 0.1917], ["O", "1a", 0.0806, 0.9118, 0.2917], ["O", "1a", 0.0861, 0.9382, 0.8072], ["O", "1a", 0.2168, 0.2991, 0.6443], ["O", "1a", 0.2191, 0.2773, 0.1373], ["O", "1a", 0.2939, 0.5526, 0.8727], ["O", "1a", 0.2999, 0.5591, 0.3832], ["O", "1a", 0.3417, 0.9788, 0.5006], ["O", "1a", 0.3511, 0.9564, 0.01], ["O", "1a", 0.4379, 0.7722, 0.684], ["O", "1a", 0.4612, 0.7522, 0.1928], ["O", "1a", 0.4808, 0.1815, 0.8179], ["O", "1a", 0.4924, 0.1754, 0.3099], ["O", "1a", 0.5633, 0.452, 0.5561], ["O", "1a", 0.5738, 0.4406, 0.0571], ["O", "1a", 0.7076, 0.8056, 0.8861], ["O", "1a", 0.7156, 0.8106, 0.3901], ["O", "1a", 0.7977, 0.0399, 0.1412], ["O", "1a", 0.808, 0.4504, 0.2523], ["O", "1a", 0.8265, 0.0466, 0.6458], ["O", "1a", 0.8275, 0.4453, 0.7567], ["O", "1a", 0.9671, 0.6919, 0.0608], ["O", "1a", 0.9795, 0.2852, 0.9337], ["O", "1a", 0.9858, 0.6834, 0.5573], ["O", "1a", 0.9874, 0.2875, 0.4392]], "relaxed_in": "r²SCAN", "starting_structure": "a calculated one from the Materials Project"}, "values": {"band_gap_eV": 2.75, "gap_type": "indirect", "valence_top_at": "zone-boundary point k = (0, 0.5, 0)", "conduction_bottom_at": "Γ", "least_direct_gap_eV": 2.79, "least_direct_gap_at": "Γ", "band_gap_with_spin_orbit_eV": 2.75, "least_direct_gap_with_spin_orbit_eV": 2.79}, "measured": ["Measured on In4Sn3O12 (phase not stated): optical gap 3.5 eV (film, 1e+21 carriers per cm³, 298 K, rough value, sputtered at room temperature, degenerate n-type, optical transmission).", "Measured on In4Sn3O12 (alloy, R-3): optical gap 3.8 eV (film, UV absorption edge).", "Measured on In4Sn3O12 (R-3): optical gap 3.5 eV (rough estimate from transmission spectrum, degenerate n-type sputtered film, optical transmission)."], "ground_state": {"method": "r²SCAN", "program": "dft", "energy_above_hull_meV_per_atom": 39, "band_gap_eV": 1.8, "band_gap_with_spin_orbit_eV": 1.8, "magnetic_order": "none"}, "run_times": {"this_property": ["HSE06 single point with band energies (38 atoms, 24 k-points, bands at 4 k-points): 84 s on 32 vCPUs (AMD EPYC).", "HSE06 single point (38 atoms, 8 k-points): 40 s on 16 vCPUs (AMD EPYC).", "HSE06+SOC single point (38 atoms, 8 k-points): 2.7 min on 32 vCPUs (AMD EPYC).", "Together these used 2.3 vCPU-hours."]}}